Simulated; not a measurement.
{"formula": "PdBr2", "space_group": "C2/c", "property": "spin–orbit splittings at the band edges", "method": {"name": "r²SCAN with spin–orbit coupling", "program": "dft", "known_error": "In our tests on 11 semiconductors with no atom heavier than tellurium, r²SCAN's split-off energies were typically 5% under the measured ones (in Carrier and Wei, arXiv:cond-mat/0403409), while its gaps are usually too narrow, and its spin splittings have had only one test against measurement (Sakano et al., arXiv:1205.3005)."}, "notes": ["The bands, and so the gap, were made self-consistent with spin–orbit coupling, with no atom moved.", "The crystal has an inversion, which with time reversal keeps every level twofold, so no band's spins are split.", "Coordinates of k are in the reciprocal axes of the conventional cell.", "The remaining notes are on the crystal's structure and ground state.", "A real form can lie above another if it is made at high pressure or temperature. DFT can also misrank two forms, as r²SCAN puts rutile above anatase, and hcp Co above bcc."], "caution": "The crystal's structure or ground state is in some doubt; see the notes after the results.", "values": {"r²SCAN_gap_without_the_coupling_eV": 0.77, "r²SCAN_gap_with_the_coupling_eV": 0.76, "valence_top_at": "Γ", "conduction_bottom_at": "near k = (0.85, 0, −0.53)", "valence_spin_splitting_meV": 0, "valence_spin_splitting_coefficient_α_eV_Å": 0, "conduction_spin_splitting_meV": 0, "conduction_spin_splitting_coefficient_α_eV_Å": 0}, "structure": {"cell": {"a": 12.847, "b": 3.917, "c": 6.519, "beta": 101.44}, "sites": [["Pd", "4a", 0, 0, 0], ["Br", "8f", 0.1327, 0.1881, 0.3019]], "relaxed_in": "r²SCAN+rVV10", "starting_structure": "a calculated one from the Materials Project"}, "ground_state": {"method": "r²SCAN+rVV10", "program": "dft", "energy_above_hull_meV_per_atom": 21, "magnetic_order": "none"}, "notes_on_the_results": {"notes": ["Without the coupling, neither edge is a threefold level that lies clear of the other bands, so no split-off energy is given.", "The remaining notes are on the crystal's structure and ground state.", "The crystal lies 21 meV per atom above another structure of this formula, one built by analogy with a form of PdI₂, in space group P2_1/c.", "In our tests on compounds of Rh, Ir, Pd, Pt or Au with oxygen or a halogen, so narrow a gap in r²SCAN+rVV10 was typically 45 to 65% narrower than HSE06's, which may itself be too wide."]}, "run_times": {"this_property": ["r²SCAN single point, 2 runs (6 atoms): 7 s (72 k-points) and 9 s (240 k-points) on 4 vCPUs (AMD EPYC).", "r²SCAN single point with band energies (6 atoms, 128 k-points, bands at 226 k-points): 8 s on 16 vCPUs (AMD EPYC).", "r²SCAN single point with band energies, 2 runs (6 atoms, 128 k-points): 7 s (bands at 15 k-points) and 9 s (bands at 40 k-points) on 4 vCPUs (AMD EPYC).", "r²SCAN+SOC single point with band energies (6 atoms, 96 k-points, with a search for the band edges over many further k-points): 10 s on 16 vCPUs (AMD EPYC).", "Together these used 6.9 vCPU-minutes."]}}